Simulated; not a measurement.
{"formula": "Bi2CoAlO6", "space_group": "R3", "property": "refractive index and optical absorption", "method": {"name": "r²SCAN+U by independent particles, moved to HSE06's gap, without excitons, local fields, phonons or spin–orbit coupling", "program": "dft"}, "notes": ["If p, d or f levels of Bi form a band edge, spin–orbit coupling mixes them, which can brighten a weak or forbidden transition, though not one that parity forbids.", "The onsets share the error of HSE06's gap. In our tests on eight compounds of Cr, Fe, Co or Ni without moments, HSE06's gap was always wider than the measured one, by 0.5 to 2.3 eV, about as much as it lay above plain r²SCAN's.", "Coordinates of k are in the reciprocal axes of the conventional cell.", "The remaining notes are on the crystal's structure and ground state.", "In a compound of low-spin Fe, Co or Ni without moments, the gap in r²SCAN+U can be too wide as well as too narrow."], "caution": "Some of these results are doubtful; see the notes after them.", "values": {"refractive_index_at_long_wavelengths": 2.44, "electronic_permittivity": 5.95, "refractive_index_at_589_nm": 2.55, "refractive_index_at_589_nm_by_polarisation": {"across c": 2.57, "along c": 2.5}, "birefringence_at_long_wavelengths": 0.05, "birefringence_at_589_nm": 0.066, "abbe_number": 17, "onset_of_direct_absorption_at_1_per_μm_eV": 3.34, "onset_above_band_gap_eV": 0.22, "onset_of_direct_absorption_at_10_per_μm_eV": 3.46, "direct_absorption_at_589_nm_per_μm": 0, "efficiency_of_an_ideal_solar_cell_0.5_μm_thick_by_direct_absorption_percent": 1.9}, "structure": {"cell": {"a": 5.378, "c": 13.248}, "sites": [["Bi", "3a", 0, 0, 0], ["Bi", "3a", 0, 0, 0.4981], ["Al", "3a", 0, 0, 0.2277], ["Co", "3a", 0, 0, 0.723], ["O", "9b", 0.1233, 0.3438, 0.2986], ["O", "9b", 0.1236, 0.7761, 0.7988]], "relaxed_in": "r²SCAN+U (U = 2.3 eV on Co)", "starting_structure": "a guess, made by putting other elements into a known structure and scaling its cell"}, "ground_state": {"method": "r²SCAN+U", "program": "dft", "energy_above_hull_meV_per_atom": 89, "magnetic_order": "none"}, "notes_on_the_results": {"notes": ["The shift to HSE06's gap, of 1.02 eV, is probably set by d or f levels. It would then be false for the other transitions, and this spectrum far from the real one.", "Every transition is moved up by 1.02 eV, which makes the least direct gap 3.34 eV, as in HSE06. The band gap in HSE06 is 3.12 eV, and without phonons nothing is absorbed between the two.", "The transition across r²SCAN+U's least direct gap, at a point near k = (0.53, −0.51, 0.84), is weak: its Kane energy 2|p|²/m is 0.32 eV, as a mean over polarisations (0.38 across c and 0.20 along c). The first transition at that point whose mean Kane energy is 1 eV or more lies 1.30 eV higher.", "Up to 10 eV, the mean ε₂, smoothed by 0.1 eV, has peaks of 1.4 at 3.5 eV, 2.0 at 4.2 eV, 7.9 at 5.5 eV and 11 at 6.9 eV.", "Sunlight (AM1.5G) offers 1.3 mA/cm² above the band gap of 3.12 eV, of which a film 500 nm thick on a mirror, with no reflection at its front, absorbs 0.7 by direct transitions. With only the radiative loss of a perfect absorber with that gap, a film's efficiency would be 1.9%.", "Spin–orbit coupling, which is left out, narrows the band gap by 0.05 eV, and may move the onsets by as much.", "If this gap lies between the filled and the empty d levels of Co, HSE06 may overstate it, since in pyrite it sets such levels over 1 eV farther apart than GW does (Zhang and Jiang, 2021, Front. Chem. 9, 747972). The onsets would then be too high, and the index too low."], "on_the_method": {"known_error": "In our test on pyrite, in which so large a shift was set by d levels, this method put the edge of absorption over 1 eV too high."}}, "run_times": {"this_property": ["HSE06 single point with band energies (10 atoms, 98 k-points, bands at 4 k-points): 22 s on 16 vCPUs (AMD EPYC).", "r²SCAN+U single point with independent-particle optics (10 atoms, 7×7×7 k-mesh, 75 bands, k·p interpolation between the k-points): 56 s on 4 vCPUs (AMD EPYC).", "r²SCAN+U single point with independent-particle optics (10 atoms, 7×7×7 k-mesh, 1 k-point for the optics, 20 empty bands): 36 s on 4 vCPUs (AMD EPYC).", "Together these used 12 vCPU-minutes."]}}